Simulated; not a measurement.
{"formula": "Ca3MgCu3", "space_group": "Cmcm", "property": "plasma frequency and Fermi velocity", "method": {"name": "r²SCAN", "program": "The DFT code and BoltzTraP2 26.3.1", "known_error": "In our tests on 28 metals, its plasma frequencies missed the measured ones by 13% in the median and were mostly too high, most of all in the magnets Fe and FeSn, at 1.7 and 2.6 times the measured."}, "notes": ["BoltzTraP2 interpolated the bands from 1910 irreducible k-points. The sums over the Fermi surface are at 300 K, without spin–orbit coupling. The plasma frequency is Drude's, unscreened. All electrons are taken to have one mean free path λ, which isn't calculated. Correlations that make electrons heavier are left out."], "structure": {"cell": {"a": 4.284, "b": 10.739, "c": 14.099}, "sites": [["Ca", "4c", 0, 0.0084, 0.25], ["Ca", "8f", 0, 0.2926, 0.1061], ["Mg", "4a", 0, 0, 0], ["Cu", "4c", 0, 0.7026, 0.25], ["Cu", "8f", 0, 0.4134, 0.5998]], "relaxed_in": "r²SCAN", "starting_structure": "a calculated one from the Alexandria database"}, "values": {"plasma_frequency_eV": 4.07, "rms_fermi_velocity_1e5_m_per_s": 5.06, "resistivity_times_mean_free_path_1e-16_ohm_m2": 16.5, "lowest_plasma_frequency_eV": 2.99, "highest_plasma_frequency_eV": 4.8, "resistivity_times_mean_free_path_along_best_axis_1e-16_ohm_m2": 12.3, "resistivity_times_mean_free_path_along_worst_axis_1e-16_ohm_m2": 27.0}, "ground_state": {"method": "r²SCAN", "program": "dft", "energy_above_hull_meV_per_atom": 18, "magnetic_order": "none"}, "notes_on_the_results": {"notes": ["The plasma frequency is 4.80 eV along c, 4.21 along a and 2.99 along b, with a root mean square of 4.07. On their own k-mesh, these sums have 0.57 states per eV and atom at the Fermi level.", "The resistivity times λ is 12.3 × 10⁻¹⁶ Ω m² along c, 15.7 along a and 27.0 along b, with a harmonic mean of 16.5."]}, "run_times": {"this_property": ["r²SCAN single point with band energies, 11 runs (14 atoms, 180 k-points): from 12 s (bands at 60 k-points) to 51 s (bands at 320 k-points) on 16 vCPUs (AMD EPYC), summing to 6.2 min.", "BoltzTraP2, band interpolation and Boltzmann transport, 5 runs (14 atoms): from 5 s (9 bands, 60 irreducible k-points) to 28 s (10 bands, 1,910 irreducible k-points) on 4 vCPUs (AMD EPYC), summing to 59 s.", "Together these used 1.7 vCPU-hours."]}}